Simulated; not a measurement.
{"formula": "ScTiRhIr", "space_group": "F-43m", "property": "orbital make-up of the electronic states", "method": {"name": "r²SCAN, with Löwdin's projections of the states", "program": "our DFT code", "known_error": "In our tests on 61 crystals, our DFT code and VASP agreed within 0.05 eV on a centre and 1 point on a share nine times in ten, but another choice of orbitals often changes a share by 10 to 60% of itself, and typically moves a centre by 0.1 eV, or by 0.3 for an early metal's d and 0.7 for a metal's p."}, "notes": ["Our DFT code projects the states on free atoms' orbitals, made orthogonal by Löwdin's method, and our own script averages over energy, so counts and shares are approximate.", "A shell's centre is the mean energy of the middle 80% of its filled states, over all its element's atoms, and its marks are the means around their 10% and 90% points. Its count includes its share of the bonds, so a formally empty shell has one too.", "Energies are from the Fermi level, and states are counted down to −12 eV, or −17 for Sc 3d and Ti 3d. A shell may have gaps between its marks, so its centre is a mean and needn't be a level. Weight in a distant band can pull a mark far out, and the centre too.", "Densities of states are of both spins, and are converged to about 5%, except beside narrow peaks and in dips. Those at the Fermi level are averaged over about 0.1 eV, so beside a steep edge they take in its tail.", "The rest of the states lies in shells that aren't named, such as most elements' outer s, or in no orbital, as between the atoms. Most metals' empty p shells aren't projected on, so their neighbours' counts and shares take in part of that weight.", "The d shell of Sc is wide enough to take in part of the neighbours' states, so its weight in the filled states and at the Fermi level can be too high.", "These states are calculated without spin–orbit coupling, which would split Ir 5d."], "values": {"filled_shells": {"Sc 3d": {"electrons_per_atom": 1.9, "centre_eV": -3.34, "lower_mark_eV": -5.2, "upper_mark_eV": -1.1}, "Ti 3d": {"electrons_per_atom": 2.7, "centre_eV": -2.93, "lower_mark_eV": -4.9, "upper_mark_eV": -0.5}, "Rh 4d": {"electrons_per_atom": 8.4, "centre_eV": -3.3, "lower_mark_eV": -4.9, "upper_mark_eV": -1.7}, "Ir 5d": {"electrons_per_atom": 8.0, "centre_eV": -3.67, "lower_mark_eV": -4.9, "upper_mark_eV": -2.1}}, "states_at_the_fermi_level_per_eV_per_atom": 0.77, "mean_states_per_eV_per_atom_in_ranges_from_the_fermi_level": {"−1.5 to 0 eV": 0.36, "−0.3 to 0 eV": 0.66, "0 to 0.3 eV": 0.98, "0 to 1.5 eV": 1.49}, "shares_at_the_fermi_level_percent": {"Ti 3d": 34, "Rh 4d": 29, "Ir 5d": 15, "Sc 3d": 10, "the rest": 12}, "states_at_the_fermi_level_per_eV_per_atom_of_its_element": {"Sc 3d": 0.32, "Ti 3d": 1.03, "Rh 4d": 0.89, "Ir 5d": 0.47}}, "structure": {"cell": {"a": 6.304}, "sites": [["Sc", "4a", 0, 0, 0], ["Ti", "4b", 0.5, 0.5, 0.5], ["Rh", "4c", 0.25, 0.25, 0.25], ["Ir", "4d", 0.75, 0.75, 0.75]], "relaxed_in": "r²SCAN", "starting_structure": "a calculated one from the Alexandria database"}, "ground_state": {"method": "r²SCAN", "program": "our DFT code", "energy_above_hull_meV_per_atom": 60, "magnetic_order": "none"}, "notes_on_the_results": {"notes": ["Within 1.5 eV of the Fermi level the density of states, per eV and atom and averaged over about 0.1 eV, is highest (2.21) at +1.25 eV. It stays above half of that from +0.23 to +1.48 eV. Within 1.5 eV of the Fermi level it is lowest (0.16) at −0.70 eV."]}, "run_times": {"this_property": ["Our DFT code, r²SCAN single point with density of states (4 atoms, 10×10×10 k-mesh, 18×18×18 k-mesh for the density of states): 23 s on 4 vCPUs (Intel Xeon)."]}}